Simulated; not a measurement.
{"formula": "Nb4WRh", "space_group": "P2/m", "property": "relaxed structure and formation energy", "method": {"name": "r²SCAN", "program": "dft", "known_error": "On alloys and other crystals with few anions or none in our tests, it missed measured formation enthalpies by 0.05 eV per atom and volumes by 1.5% on average. Its competing phases and elements may have used any of our builds. Put on one zero, their energies agreed within 0.13 meV per atom in nine of ten, but about one magnetic run in fifty ended in another state."}, "notes": ["A learned potential took the relaxation's first steps, and DFT finished it. No distortion of lower symmetry was looked for, except any that an order of spins or orbitals brings, so the crystal may be unstable against one.", "The values with spin–orbit coupling rest on a further run, with no atom moved. All the others leave it out.", "The hull is built from a list of measured and predicted phases of these elements, in the same method. Most of those were relaxed by a learned potential and then loosely by DFT, which in a few left the potential's cell as it was.", "In our tests the cohesive energies of 22 transition metals missed by 0.4 eV per atom on average, and a compound carries its elements' errors in proportion.", "The states at the Fermi level are averaged over about 0.1 eV.", "A label such as Nb1 counts that element's sites, in the structure's order.", "The formation energy is relative to bcc Nb, bcc W and fcc Rh.", "Our list of phases has no other structure of this formula, so none was compared."], "values": {"formation_energy_eV_per_atom": -0.186, "energy_above_hull_meV_per_atom": 44, "cohesive_energy_eV_per_atom": 6.71, "band_gap_eV": 0.0, "states_at_fermi_level_per_eV_per_atom": 0.75, "unenhanced_sommerfeld_coefficient_mJ_per_K2_per_mol_of_atoms": 1.76, "density_g_per_cm3": 10.8, "volume_Å3_per_atom": 16.88, "magnetic_order": "none", "formation_energy_with_spin_orbit_eV_per_atom": -0.181, "band_gap_with_spin_orbit_eV": 0.0, "states_at_fermi_level_with_spin_orbit_per_eV_per_atom": 0.74, "dimensions_of_bonding": 3, "is_polar": false, "nearest_neighbours_Å": {"Nb–W": 2.76, "Nb–Nb": 2.78, "Nb–Rh": 2.78}, "neighbours": {"Nb1 and Nb2": "10 Nb (8 at 2.78 to 2.83 and 2 at 3.25 Å), 2 Rh at 3.21 to 3.23 Å and 2 W at 3.23 to 3.26 Å", "Nb3": "10 Nb (4 at 2.78 to 2.81 and 6 at 3.19 to 3.27 Å), 2 W at 2.81 Å and 2 Rh at 2.83 Å", "Nb4": "4 W (2 at 2.76 and 2 at 2.80 Å), 2 Rh at 2.82 Å and 8 Nb (2 at 2.82 and 6 at 3.17 to 3.27 Å)", "Nb5": "2 W at 2.76 Å, 4 Rh (2 at 2.78 and 2 at 2.80 Å) and 8 Nb (2 at 2.83 and 6 at 3.19 to 3.27 Å)", "W": "10 Nb (8 at 2.76 to 2.81 and 2 at 3.23 to 3.26 Å), 1 Rh at 3.19 Å and 3 W (1 at 3.22 and 2 at 3.25 Å)", "Rh": "10 Nb (8 at 2.78 to 2.83 and 2 at 3.21 to 3.23 Å), 1 W at 3.19 Å and 3 Rh (1 at 3.21 and 2 at 3.25 Å)"}, "lowest_mixture_of_other_formulas": [{"formula": "Nb3Rh", "space_group": "Pm-3n", "share_of_atoms": 0.667, "formation_energy_eV_per_atom": -0.315, "structure_is_from": "the Materials Project"}, {"formula": "NbW", "space_group": "Fd-3m", "share_of_atoms": 0.333, "formation_energy_eV_per_atom": -0.058, "structure_is_from": "OQMD"}], "energy_above_that_mixture_meV_per_atom": 44}, "structure": {"cell": {"a": 7.215, "b": 3.253, "c": 9.085, "beta": 108.24}, "sites": [["Nb", "1a", 0, 0, 0], ["Nb", "1c", 0, 0, 0.5], ["Nb", "2n", 0.0041, 0.5, 0.2492], ["Nb", "2n", 0.3358, 0.5, 0.5824], ["Nb", "2n", 0.3372, 0.5, 0.0864], ["W", "2m", 0.3381, 0, 0.3317], ["Rh", "2m", 0.3331, 0, 0.8349]], "relaxed_in": "r²SCAN", "before_relaxation": {"source": "a calculated one from the Alexandria database", "space_group": "P2/m", "cell": {"a": 7.26, "b": 3.266, "c": 9.156, "beta": 108.05}, "sites": [["Nb", "1a", 0, 0, 0], ["Nb", "1c", 0, 0, 0.5], ["Nb", "2n", 0.0053, 0.5, 0.2496], ["Nb", "2n", 0.3359, 0.5, 0.5819], ["Nb", "2n", 0.3378, 0.5, 0.0864], ["W", "2m", 0.3384, 0, 0.3317], ["Rh", "2m", 0.3307, 0, 0.8333]]}}, "notes_on_the_results": {"notes": ["No lower state came from starting with parallel or opposed spins."]}, "run_times": {"relaxation_and_ground_state": ["The learned potential PET-MAD, first guess at the structure, which DFT may not use (12 atoms): 11 s on 4 vCPUs (AMD EPYC).", "r²SCAN single point, 3 runs (12 atoms): from 18 s (160 k-points, light settings) to 20 s (48 k-points, spin-polarised) on 4 vCPUs (AMD EPYC), summing to 57 s.", "r²SCAN single point, 9 runs: from 9 s (12 atoms, 160 k-points, spin-polarised, light settings) to 27 s (24 atoms, 90 k-points, spin-polarised, light settings) on 16 vCPUs (AMD EPYC), summing to 2.6 min.", "r²SCAN relaxation, 2 runs (12 atoms): 16 s (192 k-points, 6 steps) and 25 s (440 k-points, 4 steps) on 16 vCPUs (AMD EPYC).", "r²SCAN single point with band energies (12 atoms, 216 k-points, bands at 306 k-points): 16 s on 16 vCPUs (AMD EPYC).", "r²SCAN single point with density of states (12 atoms, 108 k-points, 864-point k-mesh for the density of states): 11 s on 16 vCPUs (AMD EPYC).", "r²SCAN+SOC single point with density of states (12 atoms, 108 k-points, 864-point k-mesh for the density of states): 42 s on 16 vCPUs (AMD EPYC).", "Together these used 75 vCPU-minutes."]}}